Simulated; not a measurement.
{"formula": "MnF2", "space_group": "Pbcn", "property": "phonon spectrum", "method": {"name": "harmonic phonons by finite displacements in r²SCAN+U", "program": "The DFT code for the forces and phonopy 4.13 for the interpolation, with our own scripts for the force constants and sums", "known_error": "In our tests of r²SCAN on magnetic insulators, mostly with a U, the highest optical frequency at Γ, without any longitudinal shift, was typically 1% from the measured one and at worst 35% (17 crystals), and the entropy, which lacks the spins' part, up to 22% too low (4)."}, "notes": ["The force constants are from frozen waves at 10 distinct wavevectors, on a superlattice that is at least 11 Å across.", "The LO–TO splitting is from Born charges and ε∞ found by perturbation theory with PBEsol+U, on the crystal as relaxed in PBEsol+U, with a U of 3.9 eV on Mn, so the longitudinal modes and the highest frequency are less sure than the rest.", "The optical frequencies at Γ are without the shift of the longitudinal modes.", "The sums over the modes are given whether or not the crystal survives to each temperature, and leave out anharmonicity, thermal expansion and the spins' part.", "An instability between the calculated wavevectors could be missed, as could a weak one to a uniform strain.", "The Debye temperature is that of a Debye spectrum with the same mean frequency, and can lie far from the usual one, which rests on the sound waves.", "The dispersion's lines are in the reciprocal axes of the conventional cell, and run from Γ up to the wave that doubles the primitive cell. A point with * is interpolated, which is least sure for the lowest branches, and can make a real mode imaginary. At ζ = 0 the longitudinal modes have their shift for that direction.", "Wavevectors q are in the reciprocal axes of the conventional cell.", "The remaining notes are on the crystal's structure and ground state.", "In our tests on five chlorides and bromides, the gap in r²SCAN with a U was up to 1.5 eV too narrow. We have tested no fluoride, whose gap may be several eV too narrow.", "r²SCAN+U can choose the wrong magnetic order, or give one to a crystal that really has none."], "values": {"has_imaginary_modes": false, "highest_frequency_cm-1": 499, "optical_frequencies_at_gamma_cm-1": [88, 97, 107, 129, 139, 148, 167, 167, 168, 168, 172, 178, 194, 197, 230, 234, 256, 266, 282, 289, 296, 299, 302, 316, 323, 331, 367, 385, 391, 397, 406, 418, 473], "highest_longitudinal_frequency_at_gamma_cm-1": 499, "frequencies_at_zone_boundary_cm-1": {"q = (1/2, 1/2, 0)": [61, 61, 97, 97, 115, 115, 130, 130, 141, 141, 156, 156, 188, 188, 198, 198, 230, 230, 259, 259, 265, 265, 287, 287, 297, 297, 324, 324, 344, 344, 406, 406, 416, 416, 461, 461], "q = (0, 0, 1/2)": [67, 67, 80, 80, 103, 103, 114, 114, 154, 154, 154, 154, 189, 189, 212, 212, 227, 227, 246, 246, 253, 253, 278, 278, 296, 296, 324, 324, 373, 373, 385, 385, 453, 453, 454, 454], "q = (0, 1/2, 0)": [68, 68, 84, 84, 122, 122, 126, 126, 149, 149, 168, 168, 184, 184, 217, 217, 224, 224, 248, 248, 248, 248, 280, 280, 294, 294, 349, 349, 349, 349, 397, 397, 419, 419, 471, 471], "q = (1/2, 0, 1/2)": [73, 73, 73, 73, 108, 108, 108, 108, 154, 154, 154, 154, 196, 196, 196, 196, 247, 247, 247, 247, 280, 280, 280, 280, 313, 313, 313, 313, 353, 353, 353, 353, 454, 454, 454, 454], "q = (1/2, 0, 0)": [83, 83, 89, 89, 116, 116, 120, 120, 158, 158, 169, 169, 181, 181, 201, 201, 234, 234, 234, 234, 243, 243, 287, 287, 295, 295, 332, 332, 349, 349, 366, 366, 434, 434, 488, 488], "q = (0, 1/2, 1/2)": [94, 94, 94, 94, 118, 118, 118, 118, 165, 165, 165, 165, 191, 191, 191, 191, 237, 237, 237, 237, 262, 262, 262, 262, 325, 325, 325, 325, 360, 360, 360, 360, 456, 456, 456, 456], "q = (1/2, 1/2, 1/2)": [95, 95, 95, 95, 112, 112, 112, 112, 134, 134, 134, 134, 178, 178, 178, 178, 257, 257, 257, 257, 291, 291, 291, 291, 316, 316, 316, 316, 366, 366, 366, 366, 438, 438, 438, 438]}, "dispersion_cm-1": {"(ζ, 0, 0)": {"ζ = 0": [0, 0, 0, 88, 97, 107, 139, 148, 152, 167, 167, 168, 172, 178, 185, 194, 197, 230, 234, 256, 266, 281, 289, 296, 299, 310, 316, 323, 331, 385, 391, 397, 406, 418, 473, 499], "ζ = 1/4*": [48, 53, 80, 93, 97, 107, 132, 133, 153, 160, 163, 166, 179, 186, 202, 202, 203, 234, 235, 245, 252, 265, 282, 294, 298, 304, 320, 330, 344, 363, 376, 384, 417, 434, 477, 496], "ζ = 1/2": [83, 83, 89, 89, 116, 116, 120, 120, 158, 158, 169, 169, 181, 181, 201, 201, 234, 234, 234, 234, 243, 243, 287, 287, 295, 295, 332, 332, 349, 349, 366, 366, 434, 434, 488, 488]}, "(0, ζ, 0)": {"ζ = 0": [0, 0, 0, 88, 97, 107, 129, 139, 148, 167, 167, 168, 172, 178, 194, 197, 199, 230, 234, 256, 266, 281, 289, 296, 299, 302, 323, 331, 367, 385, 391, 397, 397, 418, 473, 474], "ζ = 1/4*": [33, 45, 69, 92, 105, 116, 131, 135, 138, 165, 166, 168, 175, 178, 206, 208, 210, 234, 240, 246, 263, 271, 279, 289, 290, 303, 331, 338, 361, 372, 387, 408, 411, 412, 471, 473], "ζ = 1/2": [68, 68, 84, 84, 122, 122, 126, 126, 149, 149, 168, 168, 184, 184, 217, 217, 224, 224, 248, 248, 248, 248, 280, 280, 294, 294, 349, 349, 349, 349, 397, 397, 419, 419, 471, 471]}, "(0, 0, ζ)": {"ζ = 0": [0, 0, 0, 97, 103, 107, 129, 139, 148, 167, 167, 168, 168, 172, 178, 194, 197, 230, 256, 259, 266, 282, 289, 296, 299, 302, 316, 323, 367, 385, 391, 397, 406, 418, 473, 478], "ζ = 1/4*": [36, 45, 72, 99, 104, 120, 121, 126, 135, 142, 146, 166, 167, 181, 198, 213, 228, 238, 250, 258, 260, 267, 278, 280, 282, 313, 314, 329, 371, 381, 384, 389, 426, 435, 467, 472], "ζ = 1/2": [67, 67, 80, 80, 103, 103, 114, 114, 154, 154, 154, 154, 189, 189, 212, 212, 227, 227, 246, 246, 253, 253, 278, 278, 296, 296, 324, 324, 373, 373, 385, 385, 453, 453, 454, 454]}}, "density_of_states": {"bin_width_cm-1": 25, "percent_of_modes": [0, 1, 3, 7, 8, 7, 9, 6, 4, 7, 8, 9, 4, 6, 5, 4, 2, 4, 5, 1]}, "mean_frequency_cm-1": 243, "mean_frequency_by_element_cm-1": {"Mn": 201, "F": 264}, "debye_temperature_of_the_mean_frequency_K": 466, "widest_gap_cm-1": 0, "zero_point_energy_meV_per_atom": 45.2, "vibrational_free_energy_meV_per_atom": {"50 K": 45, "100 K": 43, "200 K": 30, "298 K": 7, "600 K": -102, "1000 K": -305}, "vibrational_entropy_J_per_K_mol_atoms": {"50 K": 1.9, "100 K": 7.1, "200 K": 17.7, "298 K": 26.0, "600 K": 42.2, "1000 K": 54.7}, "isochoric_heat_capacity_J_per_K_mol_atoms": {"50 K": 4.3, "100 K": 11.3, "200 K": 19.1, "298 K": 21.9, "600 K": 24.1, "1000 K": 24.6}, "isochoric_specific_heat_at_298_K_J_per_g_K": 0.706, "mean_on_site_force_constant_N_per_m": {"Mn": 164, "F": 93}, "rms_displacement_along_one_axis_at_298_K_Å": {"Mn": 0.095, "F": 0.12}, "rms_displacement_along_one_axis_at_0_K_Å": {"Mn": 0.046, "F": 0.067}, "rms_displacement_by_axis_at_298_K_Å": {"Mn": {"a": 0.095, "b": 0.097, "c": 0.093}, "F": {"a": 0.123, "b": 0.122, "c": 0.116}}}, "measured": ["Measured on MnF2 (rutile, P42/mnm): Debye temperature 392.4 K (293 K, from elastic constants, Hill average of single-crystal constants, pulse ultrasonic).", "Measured on MnF2 (rutile, P42/mnm): Debye temperature 367 K (from elastic constants).", "Measured on MnF2 (P42/mnm): heat capacity 66.78 J/(mol K) (298.15 K, low-temperature calorimetry).", "Measured on MnF2 (P42/mnm): heat capacity 15.96 cal/(mol K) (298.15 K, calorimetry).", "Measured on MnF2 (P42/mnm): heat capacity 67 J/(mol K) (298 K).", "Measured on MnF2 (P42/mnm): highest zone-centre phonon 476 cm⁻¹ (polarized Raman scattering at room temperature).", "Measured on MnF2 (rutile, P42/mnm): highest zone-centre phonon 476 cm⁻¹ (single crystal, 298 K, B2g, highest Raman-active mode; infrared modes not listed, Raman scattering).", "Measured on MnF2 (rutile, antiferromagnetic, P42/mnm): highest zone-centre phonon 480.5 cm⁻¹ (5 K, Raman scattering).", "Measured on MnF2 (P42/mnm): standard entropy 22.05 cal/(mol K) (298.15 K, calorimetry).", "Measured on MnF2 (rutile, P42/mnm): standard entropy 93.09 J/(mol K), or 31.03 J/(K·mol of atoms) (298 K).", "Measured on MnF2 (P42/mnm): standard entropy 22 cal/(mol K) (298 K)."], "structure": {"cell": {"a": 4.956, "b": 5.817, "c": 5.364}, "sites": [["Mn", "4c", 0, 0.1708, 0.25], ["F", "8d", 0.2285, 0.1059, 0.5789]], "relaxed_in": "r²SCAN+U (U = 1.7 eV on Mn)", "starting_structure": "a calculated one from the Materials Project"}, "ground_state": {"method": "r²SCAN+U", "program": "dft", "energy_above_hull_meV_per_atom": 0, "magnetic_order": "antiferromagnetic"}, "notes_on_the_results": {"notes": ["The zone's boundary is listed only where a wave doubles the cell. The softest mode there has 76% of its kinetic energy on Mn and 24% on F. Mn moves furthest.", "The spectrum has no gap wider than 6 cm⁻¹.", "The forces are those of its calculated antiferromagnetic order at 0 K."]}, "run_times": {"this_property": ["r²SCAN+U single point, 11 runs (12 atoms, 64 k-points, spin-polarised): 16 to 27 s each on 4 vCPUs (AMD EPYC), summing to 3.7 min.", "r²SCAN+U single point, 53 runs (spin-polarised): from 13 s (24 atoms, 32 k-points) to 39 s (48 atoms, 16 k-points) on 16 vCPUs (AMD EPYC), summing to 20 min.", "PBEsol+U single point, 2 runs (12 atoms, spin-polarised): 8 s (72 k-points) and 29 s (240 k-points) on 4 vCPUs (AMD EPYC).", "PBEsol+U relaxation (12 atoms, 72 k-points, spin-polarised, 6 steps): 10 s on 16 vCPUs (AMD EPYC).", "PBEsol+U single point with band energies, 3 runs (12 atoms, 240 k-points, spin-polarised): from 9 s (bands at 27 k-points) to 17 s (bands at 128 k-points) on 16 vCPUs (AMD EPYC), summing to 38 s.", "PBEsol+U DFPT permittivity and Born charges with their ground state (12 atoms, 72 k-points, further k-points of its own for the field's response, spin-polarised): 22 s on 16 vCPUs (AMD EPYC).", "phonopy, phonon spectrum and thermal properties from given force constants (12 atoms): 5 s on 4 vCPUs (Intel Xeon).", "phonopy, phonon density of states from given force constants (12 atoms): 2 s on 4 vCPUs (Intel Xeon).", "phonopy, phonon dispersion from given force constants (12 atoms): 2 s on 4 vCPUs (Intel Xeon).", "Together these used 6.0 vCPU-hours."]}}